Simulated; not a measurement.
{"material": "amorphous Ge₁₁Se₅₂Te₃₇", "family": "selector and phase-change alloys", "design": {"base": "Se", "second": "Te", "second_percent": 37, "third": "Ge", "third_percent": 11, "fourth": null, "fourth_percent": 0}, "nominal_atomic_percent": {"Ge": 11.0, "Se": 52.0, "Te": 37.0}, "method": "A learned potential (a NEP) cooled 6 melts of about 100 atoms (starting temperature 1200 K) at 0.7 K/ps, under 0.3 GPa, and another, PET-MAD, annealed them. r²SCAN+rVV10 then relaxed each glass's atoms and volume at 0 K. The melts were cooled under a load, which was chosen to bring six trial glasses near their measured densities. So fast a quench leaves more disorder than a real glass has, and the composition may really crystallise or unmix. VASP then calculated the cells in r²SCAN+rVV10 at one k-point, without spin. A cell counts as relaxed if no force is over 0.15 eV/Å. A learned potential proposes how the ions follow a strain or a field, and directions in which it slides are pinned. That can leave one cell's modulus a fifth too high. The moduli are Voigt's averages, an upper bound. Neighbours are counted within 0.4 Å of the sum of their covalent radii but not across four-membered rings, and their means are over the atoms. The mean bond length averages each kind of bond's median. The formation energy is from the elements' crystals and molecules, whose runs had their own cutoff and k-meshes, with no correction. The electrons' responses are plain r²SCAN's. The spectrum is of independent electrons on a finer mesh, with the empty bands raised by HSE06's shift. Tauc's line is fitted where α is 100,000 to 400,000 per cm. The index is at 1550 nm, from that spectrum alone. The index leaves out the defects' absorption, below the Tauc gap or under 0.25 eV in r²SCAN. A nearly gapless cell's index can be a fifth from the others'.", "check_against_measurements": {"summary": "Against measurements on chalcogenide films and glasses, this method's mean error, and its root-mean-square error in a change, were: density 3% low and 4% (32 cases, and 1 with no value); Young's modulus 14% low and 20% (32 cases); index 7% high and 11% (18 cases); dielectric constant κ 4% high and 24% (8 cases, and 2 with no value); Tauc gap 22% low and 29% (27 cases). Over amorphous materials of all sorts, they were 1% high and 2% for 50 bond lengths, and 1% high and 13% for 53 coordination numbers. Between like materials the Tauc gap did no better than predicting no change. There were too few cases to judge dielectric constant κ. No formation energy or thermal conductivity was compared.", "properties": {"density": {"bar": "met", "least_change_taken_as_resolved": "10%"}, "Young's modulus": {"bar": "missed, with an error in a change of 20%, against a bar of 13% and 44% for predicting no change", "least_change_taken_as_resolved": "22%"}, "refractive index": {"bar": "missed, with an error in a change of 11%, against a bar of 3.5% and 22% for predicting no change", "least_change_taken_as_resolved": "13%"}, "mean bond length": {"bar": "missed, with an error in a change of 2.7% among films, against a bar of 2% and 22% for predicting no change", "least_change_taken_as_resolved": "4%"}, "mean coordination number": {"bar": "missed, with an error in a change of 13% (15% among films), against a bar of 10% and 69% for predicting no change", "least_change_taken_as_resolved": "17%"}}, "failed": {"Tauc gap, between like materials": "an error in a change of 29%, against a bar of 9% and 24% for predicting no change"}}, "remarks": ["Tauc's line is fitted to the cells' mean r²SCAN spectrum of independent electrons, raised by that much, where α is 100,000 to 400,000 cm⁻¹."], "density_g_per_cm3": {"mean": 4.879, "standard_error": 0.018, "cells": 6}, "youngs_modulus_gpa": {"mean": 16.35, "standard_error": 0.446, "cells": 6}, "refractive_index": {"mean": 3.392, "standard_error": 0.035, "cells": 4}, "tauc_gap_ev": {"mean": 0.993, "standard_error": 0.037, "cells": 4}, "mean_coordination": {"mean": 2.327, "standard_error": 0.019, "cells": 6}, "mean_bond_length_angstrom": {"mean": 2.537, "standard_error": 0.003, "cells": 6}, "formation_energy_ev_per_atom": {"mean": 0.006, "standard_error": 0.002, "cells": 6}, "reuss_lower_bound_on_youngs_modulus_gpa": 14.788, "neighbours": {"Ge": {"Se": {"number": 3.788, "median_distance_angstrom": 2.385}, "Te": {"number": 0.212, "median_distance_angstrom": 2.617}}, "Se": {"Ge": {"number": 0.801, "median_distance_angstrom": 2.385}, "Se": {"number": 0.397, "median_distance_angstrom": 2.365}, "Te": {"number": 0.795, "median_distance_angstrom": 2.585}}, "Te": {"Ge": {"number": 0.063, "median_distance_angstrom": 2.617}, "Se": {"number": 1.117, "median_distance_angstrom": 2.585}, "Te": {"number": 1.117, "median_distance_angstrom": 2.823}}}, "spectrum": {"note": "Near and below the gap it includes the defect states that so fast a quench leaves.", "photon_energy_ev": [0.5, 1.0, 1.5, 2.0, 2.5, 3.0, 3.5, 4.0], "epsilon_2": [5.545, 0.944, 3.768, 8.507, 11.254, 11.94, 11.016, 8.596]}, "notes_on_the_results": {"remarks": ["Cell 1 gave no response to a field. Its gap in r²SCAN is under 0.25 eV, which is too narrow for a finite field.", "Cell 2 gave no response to a field. The electrons didn't reach self-consistency.", "Cell 4 gave no response to a field. The electrons didn't reach self-consistency.", "HSE06's highest filled and lowest empty levels at Γ, which may be a defect's, lie 0.20, 1.24, 1.02, 1.23 eV apart in the cells. It puts the six levels on each side of the gap 0.41 eV further apart, on average, than r²SCAN does.", "The cells' own indices are 3.478, 3.367, 3.406, 3.314, and those cells' mean density is 4.866 g/cm³."]}, "run_times": ["melt and quench on a learned NEP in LAMMPS, and an anneal on PET-MAD-S 1.6, 6 runs (100 atoms): 1,525 to 1,593 s each on 4 vCPUs (AMD EPYC).", "r²SCAN+rVV10 relaxation in VASP, 6 runs (100 atoms): 735 to 3,504 s each on 16 vCPUs (AMD EPYC, Intel Xeon).", "r²SCAN response to a field in VASP, with no result, 3 runs: 88 to 6,719 s each on 16 vCPUs (Intel Xeon).", "r²SCAN+rVV10 elastic constants in VASP, 6 runs (100 atoms): 988 to 3,037 s each on 16 vCPUs (AMD EPYC, Intel Xeon).", "HSE06 levels in VASP, 4 runs (100 atoms): 202 to 309 s each on 16 vCPUs (AMD EPYC, Intel Xeon).", "r²SCAN optical spectrum in VASP, 4 runs (100 atoms): 716 to 972 s each on 16 vCPUs (AMD EPYC, Intel Xeon).", "r²SCAN response to a field in VASP (100 atoms): 3,190 s on 16 vCPUs (AMD EPYC).", "r²SCAN+rVV10 force constants in VASP (100 atoms): 1,777 s on 16 vCPUs (AMD EPYC)."]}